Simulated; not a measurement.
{"formula": "Ca3AsP2", "space_group": "P-62m", "property": "refractive index and optical absorption", "method": {"name": "r²SCAN+rVV10 by independent particles, moved to HSE06's gap, without excitons, local fields, phonons or spin–orbit coupling", "program": "dft", "known_error": "In our tests on 54 crystals with direct gaps over 1.2 eV, it missed the refractive index measured below the gap by 3% on average, while Abbe numbers were about a quarter too high, and absorption near the edge was often only half the measured."}, "notes": ["Local fields, which are strong in a molecule or a molecular ion, would lower the index most along its bonds, and can halve the birefringence.", "Coordinates of k are in the reciprocal axes of the conventional cell."], "caution": "Some of these results are doubtful; see the notes after them.", "structure": {"cell": {"a": 7.698, "c": 5.757}, "sites": [["Ca", "3f", 0.3181, 0, 0], ["Ca", "3g", 0.641, 0, 0.5], ["As", "2e", 0, 0, 0.2858], ["P", "4h", "1/3", "2/3", 0.2012]], "relaxed_in": "r²SCAN+rVV10", "starting_structure": "a calculated one from the Open Quantum Materials Database"}, "values": {"refractive_index_at_long_wavelengths": 2.79, "electronic_permittivity": 7.77, "refractive_index_at_589_nm": 3.29, "refractive_index_at_589_nm_by_polarisation": {"across c": 2.81, "along c": 4.08}, "birefringence_at_long_wavelengths": 0.745, "birefringence_at_589_nm": 1.268, "abbe_number": null, "onset_of_direct_absorption_at_1_per_μm_eV": 1.91, "onset_above_band_gap_eV": 1.01, "onset_of_direct_absorption_at_10_per_μm_eV": 2.5, "direct_absorption_at_589_nm_per_μm": 1.1, "efficiency_of_an_ideal_solar_cell_0.5_μm_thick_by_direct_absorption_percent": 8.2}, "ground_state": {"method": "r²SCAN+rVV10", "program": "dft", "energy_above_hull_meV_per_atom": 10, "magnetic_order": "none"}, "notes_on_the_results": {"notes": ["Every transition is moved up by 0.40 eV, which makes the least direct gap 1.74 eV, as in HSE06. The band gap in HSE06 is 0.90 eV, and without phonons nothing is absorbed between the two.", "The transition across r²SCAN+rVV10's least direct gap, at a point near k = (0.33, 0, 0), is forbidden or nearly so: its Kane energy 2|p|²/m is under 0.01 eV. The first transition at that point whose mean Kane energy is 1 eV or more lies 0.81 eV higher.", "Some polarisation reaches 1 per μm at 1.86 eV, and at 2.16 eV all of them do, a spread of 0.30 eV. By axis, it is first reached at 2.16 eV across c and 1.86 eV along c. In between, the strongest absorption falls back to 1.6 per μm, at 2.15 eV.", "Up to 9 eV, the mean ε₂, smoothed by 0.1 eV, has peaks of 9.9 at 2.9 eV, 10 at 3.8 eV, 9.3 at 6.0 eV and 5.7 at 7.8 eV.", "Light of 589 nm lies above the direct gap, so the index there is the real part of a complex one, which we haven't tested and which can change fast with the wavelength. The mean index rises by 0.8403 from 656 to 486 nm, for an Abbe number of 2.7, which doesn't count, since the crystal absorbs at or near those wavelengths.", "Sunlight (AM1.5G) offers 52.1 mA/cm² above the band gap of 0.90 eV, of which a film 500 nm thick on a mirror, with no reflection at its front, absorbs 15.3 by direct transitions. With only the radiative loss of a perfect absorber with that gap, a film's efficiency would be 8.2%. With so indirect a gap a real film also absorbs with a phonon's help, as silicon does, and could be far more efficient.", "The onsets share the error of HSE06's gap. In our tests on 27 semiconductors to which it gave under 1 eV, HSE06 missed the measured gap by 0.2 eV on average.", "The remaining notes are on the crystal's structure and ground state.", "At its size, the gap in r²SCAN+rVV10 is typically 20 to 40% too narrow, by our tests, and can be under half the real one."]}, "run_times": {"this_property": ["HSE06 single point with band energies (12 atoms, 80 k-points, bands at 7 k-points): 56 s on 16 vCPUs (AMD EPYC).", "r²SCAN+rVV10 single point with independent-particle optics, 2 runs (12 atoms, 150 k-points): 40 s (1 k-point for the optics, 49 empty bands) and 10 min (85 empty bands, k·p interpolation between the k-points) on 4 vCPUs (AMD EPYC).", "Together these used 58 vCPU-minutes."]}}